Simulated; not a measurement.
{"formula": "Y8Si3Te3S", "space_group": "R-3m", "property": "optical response and colour of a metal", "method": {"name": "r²SCAN+rVV10", "program": "dft", "known_error": "In our tests on 21 metals, its reflectance near 633 nm missed the measured one by 4 percentage points in the median, but by 19 to 28 in copper, TiN and AuAl₂, and in an earlier test by 38 in VN."}, "notes": ["The spectrum is that of independent particles, without local fields or spin–orbit coupling. The free electrons' damping isn't calculated, but taken as 0.1 eV. The transitions between bands are smeared by 0.1 eV, and their lifetimes, which would smooth peaks and dips, are left out.", "A reflectance is a flat surface's at normal incidence, and the colour is that of its mirror reflection in daylight. They and ε are means over polarisations. The film is free-standing and has that mean ε, and the sunlight is AM1.5G. The sphere is far smaller than the wavelength, and a value for a range is a mean over photon energy.", "The lowest plasmon is taken as the first energy at which ε₁ rises through zero with an ε₂ under 2, or under 5 if that zero is sharp. The strongest peak of energy loss can lie far higher. Over 8 eV ε₁ often grazes zero, so the plasmon can be many eV wide, and another zero could have counted. Its energy hasn't been tested against measurement."], "structure": {"cell": {"a": 8.305, "c": 20.83}, "sites": [["Y", "6c", 0, 0, 0.2397], ["Y", "18h", 0.1633, 0.8367, 0.0928], ["Si", "9d", 0.5, 0, 0.5], ["Te", "9e", 0.5, 0, 0], ["S", "3b", 0, 0, 0.5]], "relaxed_in": "r²SCAN+rVV10", "starting_structure": "a calculated one from the Alexandria database"}, "values": {"unscreened_plasma_energy_of_free_electrons_eV": 2.35, "least_unscreened_plasma_energy_over_polarisations_eV": 2.0, "polarisation_of_plasmon_and_onset": "across c", "lowest_plasmon_eV": 15.18, "interband_onset_eV": null, "reflectance_percent": {"450 nm": 36, "550 nm": 34, "633 nm": 41, "650 nm": 41}, "permittivity_at_633_nm": {"ε1": 4.5, "ε2": 13}, "interband_ε2": {"0.5 eV": 38, "0.75 eV": 13, "1 eV": 8.5, "1.25 eV": 10, "1.5 eV": 11, "2 eV": 12, "3 eV": 7.5, "5 eV": 7.7}, "colour_CIELAB": {"L*": 67, "a*": 6, "b*": 1, "C*": 6}, "sunlight_absorbed_by_an_opaque_piece_percent": 60, "daylight_through_a_10_nm_film_percent": 42, "width_of_hyperbolic_range_eV": 0.0, "absorption_of_a_small_sphere_in_water_um2_per_um3": {"400 to 700 nm": 18, "700 to 1350 nm": 7.3}, "mean_interband_ε2_from_800_to_2500_nm": 13}, "ground_state": {"method": "r²SCAN+rVV10", "program": "dft", "energy_above_hull_meV_per_atom": 86, "magnetic_order": "none"}, "notes_on_the_results": {"notes": ["The free electrons' plasma energy is 2.35 eV (2.5 across c and 2.0 along c). The plasmon is given for light polarised across c, where the crystal conducts best. That polarisation's ε₁ first rises through zero at 0.92 eV, but with an ε₂ of 11 that is too damped to count as a plasmon. The lowest zero that is sharp, or has little loss, is the plasmon at 15.18 eV.", "Up to 8 eV, the mean ε₂ of the transitions between bands has local peaks of 13 at 1.9 eV and 8.8 at 4.7 eV. For light polarised across c, the ε₂ of the transitions between bands is already over 1 at 0.3 eV, the lowest energy that is looked at, so no onset is given. A clear window, in which it stays under 1 just above the plasmon, is looked for only where the plasmon lies under 5 eV.", "At 633 nm, depending on the polarisation, it reflects 40% across c and 44% along c, a contrast of 3 points by the unrounded values.", "Between 0.5 and 5 eV, a small sphere of it in water absorbs with its most prominent peak at 0.87 eV, where its cross-section for each volume is 9.1 μm² per μm³ and ε is 0.48 + 6.9i for the polarisation that absorbs most. By 5 eV that cross-section has risen further, to 51. The sphere's plasmon needs ε₁ near −3.5 and a small ε₂.", "From 5.63 eV to 6.32 eV, ε₁ is negative for one polarisation and positive for another, and that is the widest of several such stretches. But to count as hyperbolic it has to be larger in size than ε₂ in both, and no such range is 0.05 eV wide. Within that stretch it comes nearest at 5.88 eV, where ε is −0.97 + 6.9i across c and 0.67 + 6.3i along c."]}, "run_times": {"this_property": ["r²SCAN+rVV10 single point with independent-particle optics (15 atoms, 196 k-points, 232 bands, k·p interpolation between the k-points): 49 s on 16 vCPUs (AMD EPYC)."]}}